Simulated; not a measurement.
{"property": "segregation of a dopant, solute or vacancy to a planar fault", "host": "Ag", "host_structure": "fcc", "fault": "intrinsic stacking fault on (1 1 1)", "guest": "Os on a site of Ag", "series": ["Guests on sites of Ag at the intrinsic stacking fault on (1 1 1) in fcc Ag"], "definition": "A segregation energy is that of the cell with the guest at a site, less that with it at the reference, 13.0 Å from the fault's middle. A negative one means that the fault binds the guest.", "method": "r²SCAN, with plane waves and PAW, in a fixed periodic cell of 132 sites, in which the faults lie 26 Å apart and the guest 10.1 Å from its images. The learned potential PET-MAD, which knows no charge, relaxed 15 starts, with the guest or its neighbours pushed off each site. r²SCAN relaxed every atom, from each ideal site, keeping each start's symmetry. The plane waves faded out smoothly about a cutoff of 540 eV, with Gaussian smearing of 0.2 eV, and energies are taken to zero width. It was relaxed on 4×4×1 k-points, and its energy is on 6×6×2. The DFT code's search for lower electronic states ran on each final structure, on the coarser mesh, and included magnetic ones. PBEsol and RPBE repeated the main sites as single points on r²SCAN's structures, at 330 and 330 eV. The structures were scaled by 0.988 for PBEsol and 1.026 for RPBE, which brings the pure host to that functional's own volume. There is no spin–orbit coupling, and no vibration or temperature. Neighbours are listed out to 3.54 Å, or to 1.22 times the nearest one's distance if that is more. The ideal sites, and any forms of the potential's, were relaxed both from a moment of 2 μB on the guest and from none.", "known_errors": "No segregation energy has been checked directly. The changes that they imply in an intrinsic fault's energy missed their check against four measured alloys of Cu and Ag, with 5 to 10% of solute: all fell, as measured, but the median error was 75% (8 mJ/m²), and the three of Cu fell too far. Wider or longer cells, or denser k-meshes, moved the energies of ten substitutional solutes in nonmagnetic elemental metals by 0.005 eV (5%) on average, and at most by 0.02. Larger cells weren't tried in compounds. A search with three times the starts and no symmetry changed one of 13 cases drawn at random, none of them an interstitial, by over 0.01 eV. That was Ni in TiN, by 0.06, which can leave its site in several directions. A metal's expansion is an estimate, corrected by the finer mesh's stress and a guessed stiffness, and can differ by 0.05 Å from its relaxed structure's.", "doubts": ["Some of these results are doubtful; see the notes after them."], "segregation_energy_on_the_site_nearest_the_fault's_middle_eV": {"r2SCAN": 0.067, "PBEsol": 0.081, "RPBE": 0.044}, "agreement": "The methods agree on the sign. They span 0.037, or 58% of their mean size.", "lowest_site_near_the_fault": {"height_ang": -5.93, "segregation_energy_eV": {"r2SCAN": 0.002, "PBEsol": -0.001, "RPBE": 0.002}}, "sites": [{"height_ang": -1.19, "segregation_energy_eV": {"r2SCAN": 0.067, "PBEsol": 0.081, "RPBE": 0.044}, "r2SCAN": {"without_the_guest": {"stacking": "hexagonal", "neighbours_ang": "9 Ag at 2.904, 3 Ag at 2.910", "bader_charge_e": 0.0}, "neighbours_ang": "3 Ag at 2.858, 9 Ag at 2.865", "move_off_the_site_ang": 0.0, "bader_charge_e": -0.23, "segregation_on_the_coarser_mesh_eV": 0.056}}, {"height_ang": -3.56, "segregation_energy_eV": {"r2SCAN": 0.023, "PBEsol": 0.027, "RPBE": 0.022}, "r2SCAN": {"without_the_guest": {"stacking": "cubic", "neighbours_ang": "12 Ag at 2.904", "bader_charge_e": 0.0}, "neighbours_ang": "3 Ag at 2.859, 9 Ag at 2.867", "move_off_the_site_ang": 0.0, "bader_charge_e": -0.2, "moment_muB": 0.95, "segregation_on_the_coarser_mesh_eV": 0.024}}, {"height_ang": -5.93, "segregation_energy_eV": {"r2SCAN": 0.002, "PBEsol": -0.001, "RPBE": 0.002}, "r2SCAN": {"without_the_guest": {"stacking": "cubic", "neighbours_ang": "12 Ag at 2.903", "bader_charge_e": 0.0}, "neighbours_ang": "6 Ag at 2.860, 6 Ag at 2.867", "move_off_the_site_ang": 0.0, "bader_charge_e": -0.21, "moment_muB": 0.87, "segregation_on_the_coarser_mesh_eV": 0.004}}, {"height_ang": -10.67, "segregation_energy_eV": {"r2SCAN": 0.001}, "r2SCAN": {"without_the_guest": {"stacking": "cubic", "neighbours_ang": "12 Ag at 2.903", "bader_charge_e": 0.0}, "neighbours_ang": "6 Ag at 2.860, 6 Ag at 2.868", "move_off_the_site_ang": 0.0, "bader_charge_e": -0.21, "moment_muB": 0.88, "segregation_on_the_coarser_mesh_eV": 0.0}}, {"height_ang": 13.04, "role": "the reference", "stands_at_eV": 0.0, "r2SCAN": {"without_the_guest": {"stacking": "cubic", "neighbours_ang": "12 Ag at 2.903", "bader_charge_e": 0.0}, "neighbours_ang": "6 Ag at 2.860, 6 Ag at 2.867", "move_off_the_site_ang": 0.0, "bader_charge_e": -0.21, "moment_muB": 0.88}}], "change_in_the_fault's_energy_for_each_percent_of_those_sites_mJ_per_m2": {"about": "It's an estimate for dilute guests spread at random, with no segregation. One part sums the energies on the 6 atomic planes of Ag nearest the fault, and is uncertain by about 0.7, from the reference alone. The other is from the fault's own stress, as each per cent changes the lattice by −0.082%, taken as alike along all axes.", "r2SCAN": 3.8, "its_parts": {"from_the_sites": 4.0, "from_the_lattice": -0.2}}, "relaxation_volume_at_the_reference_from_the_cell's_pressure_r2SCAN_ang3": -4.2, "clean_fault_r2SCAN": {"energy_mJ_per_m2": 18.7, "expansion_along_the_normal_ang": 0.02, "volume_for_each_site_ang3": 17.3}, "perfect_crystal_r2SCAN": {"space_group": "Fm-3m (225)", "unstrained_cell_to_which_the_indices_refer": {"a_ang": 4.105, "b_ang": 4.105, "c_ang": 4.105, "alpha": 90.0, "beta": 90.0, "gamma": 90.0}, "bulk_modulus_at_fixed_shape_and_sites_GPa": 103}, "structures_r2SCAN": {"about": "The atoms are those nearest the guest, in Å from it, with z along the fault's normal.", "cell_ang": [[8.708, -5.028, 0.0], [0.0, 10.055, 0.0], [0.0, 0.0, 26.087]], "at_a_height_of_-1.19_ang": ["Os 0.000 0.000 0.000", "Ag 1.430 0.825 -2.333", "Ag 0.000 -1.651 -2.333", "Ag -1.430 0.825 -2.333", "Ag 1.432 2.480 0.005", "Ag 2.864 0.000 0.005", "Ag -1.432 -2.480 0.005", "Ag 1.432 -2.480 0.005", "Ag -2.864 0.000 0.005", "Ag -1.432 2.480 0.005", "Ag 1.426 0.823 2.346", "Ag 0.000 -1.647 2.346", "Ag -1.426 0.823 2.346", "Ag -2.916 -1.683 -2.369", "Ag 2.916 -1.683 -2.369", "Ag 0.000 3.367 -2.369", "Ag -2.916 -1.684 2.383", "Ag 2.916 -1.684 2.383", "Ag 0.000 3.367 2.383", "Ag 0.000 0.000 4.745", "Ag -1.452 -0.838 -4.723", "Ag 0.000 1.677 -4.723", "Ag 1.452 -0.838 -4.723", "Ag 2.895 3.350 -2.360", "Ag 4.348 0.832 -2.360", "Ag -1.454 -4.182 -2.360", "Ag 1.454 -4.182 -2.360", "Ag -4.348 0.832 -2.360", "Ag -2.895 3.350 -2.360", "Ag -4.349 -2.511 0.004"], "at_the_reference": ["Os 0.000 0.000 0.000", "Ag 1.431 0.826 -2.333", "Ag -1.431 -0.826 2.333", "Ag 1.431 -0.826 2.333", "Ag 0.000 -1.653 -2.333", "Ag 0.000 1.653 2.333", "Ag -1.431 0.826 -2.333", "Ag 1.434 2.483 0.000", "Ag 2.867 0.000 0.000", "Ag -1.434 -2.483 0.000", "Ag 1.434 -2.483 0.000", "Ag -2.867 0.000 0.000", "Ag -1.434 2.483 0.000", "Ag 2.917 1.684 2.371", "Ag -2.917 -1.684 -2.371", "Ag 0.000 -3.368 2.371", "Ag 2.917 -1.684 -2.371", "Ag -2.917 1.684 2.371", "Ag 0.000 3.368 -2.371", "Ag 1.452 0.839 4.723", "Ag -1.452 -0.839 -4.723", "Ag 0.000 -1.677 4.723", "Ag 1.452 -0.839 -4.723", "Ag -1.452 0.839 4.723", "Ag 0.000 1.677 -4.723", "Ag -4.348 -0.831 2.361", "Ag 2.894 3.350 -2.361", "Ag -2.894 -3.350 2.361", "Ag 4.348 0.831 -2.361", "Ag -1.454 -4.181 -2.361"]}, "notes_on_the_results": {"doubts": ["In PBEsol the largest moments at the main sites are 0, 0, 0 and 0 μB, unlike r²SCAN's, so its energies are of another magnetic state.", "In RPBE the largest moments at the main sites are 0, 0, 0 and 0 μB, unlike r²SCAN's, so its energies are of another magnetic state."]}, "run_times": ["r²SCAN relaxation of the perfect crystal, in the DFT code (1 atoms): 11 s on 8 vCPUs (AMD EPYC).", "r²SCAN relaxation of a fault, with single points of it and of the perfect crystal, in the DFT code (11 atoms): 228 s on 16 vCPUs (AMD EPYC).", "a search of a guest's sites and forms on the learned potential PET-MAD (132 atoms): 40 s on 16 vCPUs (AMD EPYC).", "r²SCAN runs of the wide cell without a guest, in the DFT code, 2 runs (132 atoms): 185 to 190 s each on 16 vCPUs (AMD EPYC, AMD EPYC 9755).", "r²SCAN relaxation and single point of a guest at one site, in the DFT code, 9 runs (132 atoms): 1,838 to 12,249 s each on 16 vCPUs (AMD EPYC, AMD EPYC 9755, Intel Xeon, Intel Xeon 6975P-C, Intel Xeon Platinum 8488C).", "r²SCAN relaxation and single point of a guest at one site, in the DFT code (132 atoms): 1,999 s on 32 vCPUs (Intel Xeon 6975P-C).", "PBEsol search for the perfect crystal's volume, in the DFT code (1 atoms): 5 s on 8 vCPUs (AMD EPYC).", "PBEsol single points on r²SCAN's structures, in the DFT code, 4 runs (132 atoms): 384 to 1,394 s each on 16 vCPUs (AMD EPYC 9755, Intel Xeon, Intel Xeon 6975P-C).", "RPBE search for the perfect crystal's volume, in the DFT code (1 atoms): 6 s on 8 vCPUs (AMD EPYC).", "RPBE single points on r²SCAN's structures, in the DFT code, 4 runs (132 atoms): 871 to 1,776 s each on 16 vCPUs (AMD EPYC 9755, Intel Xeon, Intel Xeon 6975P-C)."]}